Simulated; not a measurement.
{"formula": "TiNI", "space_group": "Pmmn", "property": "Bader charges", "method": {"name": "r²SCAN+rVV10, with Bader's analysis of the density", "program": "our DFT code", "known_error": "In our tests on over 100 crystals, our DFT code's and VASP's mean charges of an element differed by 0.01 e in the median, and by about 0.3 e at most, in perchlorates, where our DFT code's match a calculation with all the electrons."}, "notes": ["A Bader charge is not an oxidation state: in a salt it's usually smaller, and in an alloy it also counts how the atoms share the space.", "Our own script averages the atoms' charges, and gives any maximum of the density on a bond between two like atoms of a non-metal or metalloid to those atoms.", "The values leave out spin–orbit coupling."], "caution": "The crystal's structure or ground state is in some doubt; see the notes after the results.", "structure": {"origin_choice": 2, "cell": {"a": 3.521, "b": 3.928, "c": 9.026}, "sites": [["Ti", "2a", 0.25, 0.25, 0.0777], ["N", "2b", 0.25, 0.75, 0.0342], ["I", "2b", 0.25, 0.75, 0.6796]], "relaxed_in": "r²SCAN+rVV10", "starting_structure": "a measured one from the Crystallography Open Database"}, "values": {"mean_charges_e": {"Ti": 1.99, "N": -1.52, "I": -0.48}, "mean_basin_volumes_Å3": {"Ti": 8.3, "N": 13.7, "I": 40.4}}, "ground_state": {"method": "r²SCAN+rVV10", "program": "our DFT code", "energy_above_hull_meV_per_atom": 0, "magnetic_order": "none"}, "notes_on_the_results": {"notes": ["The remaining notes are on the crystal's structure and ground state.", "In r²SCAN+rVV10, a gap as narrow as this crystal's is often half the real one, or less."]}, "run_times": {"this_property": ["Our DFT code, r²SCAN+rVV10 single point with Bader charges (6 atoms, 720 k-points): 21 s on 4 vCPUs (AMD EPYC)."]}}